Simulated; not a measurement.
{"formula": "Pb2NbO2(SeO3)2Cl", "space_group": "P2_1", "property": "Raman spectrum", "method": {"name": "harmonic modes at Γ, from force constants, Born charges and Raman tensors by perturbation theory in r²SCAN, with Placzek's formula for a powder's areas at 532 nm and 300 K, off resonance", "program": "The DFT code, with our own scripts for the modes, their symmetries and their areas", "known_error": "In our tests on 40 insulators, half of 110 measured Raman lines were met within 1.4%, and nine in ten within 7%; the line of largest area was the one that is measured strongest in 8 of 10 crystals (whose spectra we took from memory), and no efficiency was set against a measured one."}, "notes": ["Strongest means of largest area. Widths aren't calculated, and a narrow line may stand taller.", "Only a few kinds of bond are examined in naming a mode's motion, so it may also stretch others.", "The vibrations are calculated without spin–orbit coupling, which can shift them with such heavy atoms.", "Stability away from Γ wasn't calculated.", "The remaining notes are on the crystal's structure and ground state.", "The gap in r²SCAN is typically 20 to 30% too narrow, by our tests."], "caution": "Some of these results are doubtful; see the notes after them.", "values": {"lines_allowed_by_symmetry": 81, "strongest_line_cm-1": 723, "strongest_line_percent_of_area": 11, "strongest_line_efficiency_1e-9_per_cm_per_sr": 190, "total_efficiency_1e-9_per_cm_per_sr": 1800, "lines": [{"frequency_cm-1": 36, "symmetry": "A", "area_percent_of_strongest": null, "kinetic_energy_and_motion": "Pb 79%"}, {"frequency_cm-1": 39, "symmetry": "B", "area_percent_of_strongest": null, "kinetic_energy_and_motion": "Pb 83%"}, {"frequency_cm-1": 45, "symmetry": "A", "area_percent_of_strongest": null, "kinetic_energy_and_motion": "Pb 90%"}, {"frequency_cm-1": 47, "symmetry": "B", "area_percent_of_strongest": null, "kinetic_energy_and_motion": "Pb 93%"}, {"frequency_cm-1": 52, "symmetry": "A", "area_percent_of_strongest": 33, "kinetic_energy_and_motion": "Pb 69%"}, {"frequency_cm-1": 56, "symmetry": "A", "area_percent_of_strongest": 4, "kinetic_energy_and_motion": "Pb 57%, Nb 15%"}, {"frequency_cm-1": 56, "symmetry": "B", "area_percent_of_strongest": 1, "kinetic_energy_and_motion": "Pb 86%"}, {"frequency_cm-1": 61, "symmetry": "B", "area_percent_of_strongest": 7, "kinetic_energy_and_motion": "Pb 52%, O 18%, Se 17%"}, {"frequency_cm-1": 64, "symmetry": "A", "area_percent_of_strongest": 16, "kinetic_energy_and_motion": "Pb 86%"}, {"frequency_cm-1": 66, "symmetry": "A", "area_percent_of_strongest": 15, "kinetic_energy_and_motion": "Pb 63%"}, {"frequency_cm-1": 73, "symmetry": "B", "area_percent_of_strongest": 4, "kinetic_energy_and_motion": "Pb 37%, O 30%, Nb 17%"}, {"frequency_cm-1": 78, "symmetry": "A", "area_percent_of_strongest": 17, "kinetic_energy_and_motion": "Se 36%, Pb 30%, O 27%"}, {"frequency_cm-1": 86, "symmetry": "B", "area_percent_of_strongest": 15, "kinetic_energy_and_motion": "Pb 59%, O 19%, Se 18%"}, {"frequency_cm-1": 89, "symmetry": "A", "area_percent_of_strongest": 23, "kinetic_energy_and_motion": "Cl 42%, Se 25%, O 24%"}, {"frequency_cm-1": 93, "symmetry": "B", "area_percent_of_strongest": 5, "kinetic_energy_and_motion": "Cl 72%"}, {"frequency_cm-1": 96, "symmetry": "B", "area_percent_of_strongest": 9, "kinetic_energy_and_motion": "O 37%, Se 26%, Pb 18%"}, {"frequency_cm-1": 97, "symmetry": "A", "area_percent_of_strongest": 30, "kinetic_energy_and_motion": "O 49%, Cl 22%"}, {"frequency_cm-1": 98, "symmetry": "A", "area_percent_of_strongest": 34, "kinetic_energy_and_motion": "O 59%, Se 16%"}, {"frequency_cm-1": 108, "symmetry": "B", "area_percent_of_strongest": 3, "kinetic_energy_and_motion": "Se 37%, O 36%"}, {"frequency_cm-1": 113, "symmetry": "A", "area_percent_of_strongest": 4, "kinetic_energy_and_motion": "O 42%, Cl 31%"}, {"frequency_cm-1": 114, "symmetry": "B", "area_percent_of_strongest": 2, "kinetic_energy_and_motion": "Se 43%, O 32%"}, {"frequency_cm-1": 119, "symmetry": "A", "area_percent_of_strongest": 4, "kinetic_energy_and_motion": "Se 48%, O 41%"}, {"frequency_cm-1": 120, "symmetry": "B", "area_percent_of_strongest": 4, "kinetic_energy_and_motion": "O 32%, Cl 31%, Se 22%"}, {"frequency_cm-1": 124, "symmetry": "A", "area_percent_of_strongest": 11, "kinetic_energy_and_motion": "O 42%, Se 41%"}, {"frequency_cm-1": 125, "symmetry": "B", "area_percent_of_strongest": 3, "kinetic_energy_and_motion": "Se 54%, O 39%"}, {"frequency_cm-1": 133, "symmetry": "B", "area_percent_of_strongest": 3, "kinetic_energy_and_motion": "Cl 51%, O 23%"}, {"frequency_cm-1": 140, "symmetry": "B", "area_percent_of_strongest": 7, "kinetic_energy_and_motion": "O 54%, Se 22%, Cl 16%"}, {"frequency_cm-1": 144, "symmetry": "A", "area_percent_of_strongest": 21, "kinetic_energy_and_motion": "Cl 63%, Se 16%"}, {"frequency_cm-1": 149, "symmetry": "A", "area_percent_of_strongest": 6, "kinetic_energy_and_motion": "Cl 46%, Se 26%, O 23%"}, {"frequency_cm-1": 153, "symmetry": "B", "area_percent_of_strongest": 4, "kinetic_energy_and_motion": "Cl 49%, Se 22%, O 17%"}, {"frequency_cm-1": 156, "symmetry": "A", "area_percent_of_strongest": 5, "kinetic_energy_and_motion": "O 59%, Se 28%"}, {"frequency_cm-1": 159, "symmetry": "A", "area_percent_of_strongest": 15, "kinetic_energy_and_motion": "O 34%, Se 30%, Cl 18%"}, {"frequency_cm-1": 167, "symmetry": "B", "area_percent_of_strongest": 4, "kinetic_energy_and_motion": "O 60%, Se 26%"}, {"frequency_cm-1": 177, "symmetry": "A", "area_percent_of_strongest": 7, "kinetic_energy_and_motion": "O 50%, Se 24%, Nb 22%"}, {"frequency_cm-1": 185, "symmetry": "A", "area_percent_of_strongest": 12, "kinetic_energy_and_motion": "O 57%, Nb 33%"}, {"frequency_cm-1": 186, "symmetry": "B", "area_percent_of_strongest": 9, "kinetic_energy_and_motion": "O 61%, Se 18%"}, {"frequency_cm-1": 196, "symmetry": "A", "area_percent_of_strongest": 11, "kinetic_energy_and_motion": "O 65%, Se 21%"}, {"frequency_cm-1": 197, "symmetry": "B", "area_percent_of_strongest": 8, "kinetic_energy_and_motion": "O 82%"}, {"frequency_cm-1": 207, "symmetry": "A", "area_percent_of_strongest": 9, "kinetic_energy_and_motion": "O 69%"}, {"frequency_cm-1": 212, "symmetry": "B", "area_percent_of_strongest": 2, "kinetic_energy_and_motion": "O 80%"}, {"frequency_cm-1": 226, "symmetry": "B", "area_percent_of_strongest": 15, "kinetic_energy_and_motion": "O 73%, Nb 18%"}, {"frequency_cm-1": 238, "symmetry": "B", "area_percent_of_strongest": 2, "kinetic_energy_and_motion": "O 69%, Nb 15%"}, {"frequency_cm-1": 245, "symmetry": "A", "area_percent_of_strongest": 4, "kinetic_energy_and_motion": "O 78%"}, {"frequency_cm-1": 252, "symmetry": "A", "area_percent_of_strongest": 21, "kinetic_energy_and_motion": "O 87%"}, {"frequency_cm-1": 266, "symmetry": "A", "area_percent_of_strongest": 3, "kinetic_energy_and_motion": "O 90%"}, {"frequency_cm-1": 276, "symmetry": "B", "area_percent_of_strongest": 8, "kinetic_energy_and_motion": "O 83%"}, {"frequency_cm-1": 285, "symmetry": "B", "area_percent_of_strongest": 7, "kinetic_energy_and_motion": "O 79%, Nb 16%"}, {"frequency_cm-1": 291, "symmetry": "A", "area_percent_of_strongest": 10, "kinetic_energy_and_motion": "O 88%"}, {"frequency_cm-1": 298, "symmetry": "B", "area_percent_of_strongest": 13, "kinetic_energy_and_motion": "O 56%, Nb 41%"}, {"frequency_cm-1": 316, "symmetry": "A", "area_percent_of_strongest": 11, "kinetic_energy_and_motion": "O 77%, Nb 20%"}, {"frequency_cm-1": 336, "symmetry": "B", "area_percent_of_strongest": 3, "kinetic_energy_and_motion": "O 87%"}, {"frequency_cm-1": 343, "symmetry": "A", "area_percent_of_strongest": 3, "kinetic_energy_and_motion": "O 71%, Nb 22%"}, {"frequency_cm-1": 361, "symmetry": "B", "area_percent_of_strongest": 4, "kinetic_energy_and_motion": "O 91%"}, {"frequency_cm-1": 370, "symmetry": "A", "area_percent_of_strongest": 4, "kinetic_energy_and_motion": "O 91%"}, {"frequency_cm-1": 376, "symmetry": "A", "area_percent_of_strongest": 14, "kinetic_energy_and_motion": "O 69%, Nb 25%"}, {"frequency_cm-1": 379, "symmetry": "B", "area_percent_of_strongest": "<1", "kinetic_energy_and_motion": "O 88%"}, {"frequency_cm-1": 400, "symmetry": "A", "area_percent_of_strongest": 10, "kinetic_energy_and_motion": "O 89%"}, {"frequency_cm-1": 406, "symmetry": "B", "area_percent_of_strongest": 3, "kinetic_energy_and_motion": "O 88%"}, {"frequency_cm-1": 419, "symmetry": "B", "area_percent_of_strongest": 5, "kinetic_energy_and_motion": "O 74%, Nb 23%"}, {"frequency_cm-1": 446, "symmetry": "A", "area_percent_of_strongest": "<1", "kinetic_energy_and_motion": "O 91%"}, {"frequency_cm-1": 446, "symmetry": "B", "area_percent_of_strongest": 30, "kinetic_energy_and_motion": "O 91%"}, {"frequency_cm-1": 481, "symmetry": "A", "area_percent_of_strongest": 6, "kinetic_energy_and_motion": "O 83%, Se 17%"}, {"frequency_cm-1": 485, "symmetry": "B", "area_percent_of_strongest": 2, "kinetic_energy_and_motion": "O 80%, Se 17%"}, {"frequency_cm-1": 506, "symmetry": "B", "area_percent_of_strongest": 1, "kinetic_energy_and_motion": "O 85%"}, {"frequency_cm-1": 536, "symmetry": "A", "area_percent_of_strongest": 10, "kinetic_energy_and_motion": "O 80%"}, {"frequency_cm-1": 561, "symmetry": "A", "area_percent_of_strongest": 15, "kinetic_energy_and_motion": "O 95%; stretches Nb–O"}, {"frequency_cm-1": 619, "symmetry": "B", "area_percent_of_strongest": 22, "kinetic_energy_and_motion": "O 80%, Se 18%; stretches Se–O"}, {"frequency_cm-1": 626, "symmetry": "A", "area_percent_of_strongest": 2, "kinetic_energy_and_motion": "O 83%, Se 15%; stretches Se–O"}, {"frequency_cm-1": 643, "symmetry": "A", "area_percent_of_strongest": 1, "kinetic_energy_and_motion": "O 82%, Se 18%; stretches Se–O"}, {"frequency_cm-1": 649, "symmetry": "B", "area_percent_of_strongest": "<1", "kinetic_energy_and_motion": "O 82%, Se 18%; stretches Se–O"}, {"frequency_cm-1": 690, "symmetry": "B", "area_percent_of_strongest": 3, "kinetic_energy_and_motion": "O 84%, Se 15%; stretches Se–O"}, {"frequency_cm-1": 696, "symmetry": "A", "area_percent_of_strongest": 10, "kinetic_energy_and_motion": "O 82%, Se 18%; stretches Se–O"}, {"frequency_cm-1": 710, "symmetry": "B", "area_percent_of_strongest": 4, "kinetic_energy_and_motion": "O 84%, Se 16%; stretches Se–O"}, {"frequency_cm-1": 723, "symmetry": "A", "area_percent_of_strongest": 100, "kinetic_energy_and_motion": "O 84%; stretches Se–O"}, {"frequency_cm-1": 767, "symmetry": "B", "area_percent_of_strongest": 4, "kinetic_energy_and_motion": "O 87%; stretches Nb–O"}, {"frequency_cm-1": 789, "symmetry": "A", "area_percent_of_strongest": 76, "kinetic_energy_and_motion": "O 90%; stretches Se–O"}, {"frequency_cm-1": 799, "symmetry": "B", "area_percent_of_strongest": 8, "kinetic_energy_and_motion": "O 88%; stretches Se–O"}, {"frequency_cm-1": 833, "symmetry": "A", "area_percent_of_strongest": 72, "kinetic_energy_and_motion": "O 88%; stretches Se–O"}, {"frequency_cm-1": 838, "symmetry": "B", "area_percent_of_strongest": 4, "kinetic_energy_and_motion": "O 87%; stretches Se–O"}, {"frequency_cm-1": 870, "symmetry": "A", "area_percent_of_strongest": 55, "kinetic_energy_and_motion": "O 88%; stretches Nb–O"}, {"frequency_cm-1": 909, "symmetry": "B", "area_percent_of_strongest": "<1", "kinetic_energy_and_motion": "O 95%; stretches Nb–O"}], "optical_modes_by_where_symmetry_allows_them": {"Raman and infrared": "41A + 40B"}, "mean_electronic_permittivity": 4.23}, "structure": {"cell": {"a": 8.656, "b": 5.429, "c": 10.803, "beta": 112.31}, "sites": [["Pb", "2a", 0.1837, 0, 0.202], ["Pb", "2a", 0.3122, 0.4523, 0.5213], ["Nb", "2a", 0.342, 0.4465, 0.9302], ["Se", "2a", 0.1142, 0.9479, 0.7932], ["Se", "2a", 0.483, 0.4443, 0.2715], ["Cl", "2a", 0.1421, 0.9306, 0.4523], ["O", "2a", 0.0918, 0.3998, 0.2654], ["O", "2a", 0.1262, 0.2184, 0.8807], ["O", "2a", 0.1759, 0.7344, 0.923], ["O", "2a", 0.3185, 0.3815, 0.1267], ["O", "2a", 0.3289, 0.505, 0.7648], ["O", "2a", 0.421, 0.6967, 0.3339], ["O", "2a", 0.4383, 0.2198, 0.3672], ["O", "2a", 0.4695, 0.1415, 0.9637]], "relaxed_in": "r²SCAN", "starting_structure": "a measured one from the Crystallography Open Database"}, "ground_state": {"method": "r²SCAN", "program": "dft", "energy_above_hull_meV_per_atom": 0, "magnetic_order": "none"}, "notes_on_the_results": {"notes": ["Its lines under 50 cm⁻¹ aren't counted among the strongest, in the shares or in the efficiencies. They lie close to the laser's own line, and their areas go nearly as the inverse square of an unsure frequency. As calculated, and in percent of the strongest line above 50 cm⁻¹, those areas are 14 at 36, under 1 at 39, 50 at 45 and 1 at 47 cm⁻¹.", "The line at 789 cm⁻¹ is 76% as strong as the strongest, so the calculation's error could make them change places.", "In the vibration at 723 cm⁻¹, with the largest move of an atom taken as 0.1 Å, the first-order changes of length include −0.08 to +0.11 Å for Se–O (1.67 to 1.74 Å long, and changing most at 1.73) and −0.06 to +0.11 Å for Nb–O (1.78 to 2.11 Å long, and changing most at 1.78).", "For the three strongest lines above 50 cm⁻¹, the sites with at least 15% of the kinetic energy are: O2 (20%), O4 (18%) and O5 (17%) in the A line at 723 cm⁻¹; O6 (42%), O4 (23%) and O7 (20%) in the A line at 789 cm⁻¹; O1 (69%) in the A line at 833 cm⁻¹. An element's sites are numbered in the structure's order.", "With a least direct gap of only 2.87 eV in r²SCAN, the Raman strengths are rough, and in our test a gap of 1.2 eV gave ZnO the wrong strongest line. They grow fast as a gap narrows, so any error in the gap shows in them, and a laser of 2.33 eV that is near the real gap, or above it, gives other strengths, by resonance.", "Polar modes are given at their transverse frequencies, with only the Raman area that is scattered within about 15 cm⁻¹ of those. Their longitudinal and oblique waves scatter at other frequencies, up to 922 cm⁻¹, and are left out of the lines, the total and the shares."]}, "run_times": {"this_property": ["r²SCAN DFPT Γ-point phonons, permittivity and Born charges with their ground state (28 atoms, 36 k-points, further k-points of its own for the field's response): 2.9 min on 16 vCPUs (AMD EPYC).", "r²SCAN DFPT Raman tensors and χ⁽²⁾ with their ground state (28 atoms, 45 k-points, further k-points of its own for the field's response): 7.9 min on 16 vCPUs (Intel Xeon).", "Together these used 2.9 vCPU-hours."]}}